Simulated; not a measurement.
{"compound": "Ru(C11H18)(cod)", "formula": "C19H30Ru", "g_per_mol": 359.5, "ligands_with_charges_guessed_from_their_bond_lengths": {"C11H18": "C=C(CC(C)=C([CH2-])C)[C-](C)C, bound by 6 C", "cod": "C1CC=CCCC=C1, bound by 4 C"}, "crystal": "The start is a measured structure (at 200 K, Hirano et al., 2012, doi:10.1021/om300326q; COD 4078693). As it's used here, it's in P2_1/c and is made of molecules, with 4 C19H30Ru in a primitive cell.", "method": "Plane-wave PAW DFT in VASP 6.6.1, at 520 eV, without spin–orbit coupling. rev-vdW-DF2 relaxed the crystal, with its cell and in its starting symmetry unless a mode at Γ proved clearly unstable, and the free molecule. r²SCAN-D4, r²SCAN+rVV10 and, in all but the dearest crystals, PBE0-D4 are single points on those structures. The compound is taken to stay this crystal and to evaporate whole: melting, other crystal forms, the loss of a ligand and decomposition weren't calculated, so a value doesn't show that it can be sublimed. Each molecule is in a cube that keeps it over 9 Å from its images, with a dipole correction. The crystal's k-mesh is 2×2×1 for its energies, in a primitive cell of 7.3×11.5×18.8 Å, and repeats over at least 10.5 Å for its relaxation. PBE0's exact exchange is cut off at 7 Å in both phases. No larger or smaller molecule was tried in the vapour. Its vibrations weren't calculated, so it has no vapour pressure, and the crystal's stability is untested.", "known_errors": ["In a check against measurements, rev-vdW-DF2 met our marks for enthalpies and temperatures, but missed our mark for changes between like compounds. They're mostly halides, carbonyls, cyclopentadienyls and β-diketonates, with no amide or alkoxide. Some vibrations, single points and gases' shapes were redone after its first scores.", "On 69 measured crystals the enthalpy's mean error was 13% in rev-vdW-DF2, 13% in r²SCAN-D4, 19% in r²SCAN+rVV10 and 11% in PBE0-D4, with biases of +8%, +3%, +17% and +3%. Part of that is the measurements', as two of one compound differ by 13% on average, in the 39 that have several. In rev-vdW-DF2 the change between 92 like pairs was off by 14 kJ/mol (81% of its mean size), with the right sign in 40 of the 53 changes of 10 kJ/mol or more.", "On 29, the kelvins at which a measured pressure is reached were off by 8%, 12%, 8% and 12%, in that order of methods, and the pressures by a mean 1.0, 1.6, 1.0 and 1.7 powers of ten. For the 16 metal-organics, hypothetical packings included, log10 of the calculated pressure over the measured one averaged +1.2, +1.9, +0.1 and +2.4, and 9 M(acac)3's entropies of sublimation were 12 to 20% too high, which r²SCAN+rVV10's high enthalpies offset.", "Hypothetical packings were off by 24% in 25 enthalpies and 15% in 6 temperatures, in rev-vdW-DF2. The worst temperature, ZrBr4's, was off by -44%.", "A second DFT program, our DFT code, repeated 44 early crystals' static energies on the same structures. It differed by a mean 1.5% in r²SCAN+rVV10, but was always lower in rev-vdW-DF2: by 4 to 7% for compounds with carbon, and by up to 18% for halides.", "In small crystals, 680 eV (six tested) or finer grids (five) moved the static energies by 0.6% at most. Another 3 Å on the least vacuum and the mesh's least repeat (eleven) moved them by up to 0.3%, or 2% in SbI3. A larger cell for the vibrations moved six crystals' entropies by up to 1.6%, and their lowest optical modes by up to 7%, but in 39 whose first cell had forces of over 0.04 eV/Å it moved the entropy by up to 6%, and in 17 of those a low mode by 10 to 58%. ", "For a random 30 early molecules of over 35 atoms, a longer search of the gas's shapes, from another seed, gained at most 0.6 kJ/mol (0.3% of the static energy). "], "spin": {"net_unpaired_electrons": "0", "about": "No other spin of the crystal's own molecule was calculated."}, "sublimation": [{"change": "Ru(C11H18)(cod), crystal → Ru(C11H18)(cod), gas", "static_energy_kJ_per_mol": {"rev-vdW-DF2": 125.9, "r²SCAN-D4": 111.0, "r²SCAN+rVV10": 131.9, "PBE0-D4": 101.8, "range": "30.1 kJ/mol, 26% of their mean size"}, "enthalpy_at_298_K_kJ_per_mol_guessed_as_2RT_less": {"rev-vdW-DF2": 120.9, "r²SCAN-D4": 106.1, "r²SCAN+rVV10": 127.0, "PBE0-D4": 96.9, "range": "30.1 kJ/mol, 27% of their mean size"}}], "parts_of_the_first_static_energy_kJ_per_mol": {"parting_the_rigid_molecules_in_rev-vdW-DF2": 126.9, "their_relaxing_in_the_gas_in_rev-vdW-DF2": -1.1, "the_D4_term_of_r²SCAN-D4": 76.1, "the_D4_term_of_PBE0-D4": 119.2}, "in_rev-vdW-DF2": {"mean_bonds_Å": {"measured": {"Ru–C": 2.243}, "relaxed_crystal": {"Ru–C": 2.244}, "gas": {"Ru–C": 2.243}}, "crystal": {"density_g_per_cm3": 1.528, "short_contacts_between_molecules_Å": {"C···H": 2.64, "H···H": 2.1, "C···C": 3.3}, "space_group": "P2_1/c", "hall_symbol": "-P 2ybc", "cell_Å_and_degrees": [7.338, 11.528, 18.89, 90.0, 102.018, 90.0], "fractional_sites": "Ru 0.3429 0.7148 0.8511; C 0.9955 0.6224 0.9214; C 0.1553 0.4591 0.8745; C 0.1491 0.8938 0.9753; C 0.3878 0.0069 0.8953; C 0.3055 0.8357 0.6999; C 0.0057 0.6650 0.7274; C 0.4906 0.7688 0.7142; C 0.1616 0.5912 0.7063; C 0.3688 0.7156 0.0028; C 0.5850 0.8274 0.8993; C 0.5151 0.5835 0.9246; C 0.2214 0.8396 0.7672; C 0.0817 0.7614 0.7798; C 0.4909 0.6710 0.7678; C 0.3396 0.5919 0.7652; C 0.1777 0.5811 0.9053; C 0.3120 0.8257 0.9585; C 0.4301 0.8831 0.9195; C 0.3536 0.6155 0.9493; H 0.8849 0.6202 0.8719; H 0.9995 0.7105 0.9431; H 0.9492 0.5630 0.9603; H 0.0582 0.4561 0.8216; H 0.0935 0.4036 0.9115; H 0.2861 0.4178 0.8688; H 0.0439 0.9174 0.9266; H 0.1986 0.9760 0.0030; H 0.0773 0.8455 0.0117; H 0.4436 0.0644 0.9416; H 0.2385 0.0267 0.8786; H 0.4571 0.0298 0.8508; H 0.3277 0.9254 0.6830; H 0.2053 0.7971 0.6542; H 0.9122 0.7016 0.6786; H 0.9167 0.6085 0.7531; H 0.5236 0.7357 0.6631; H 0.6054 0.8285 0.7374; H 0.1921 0.6204 0.6543; H 0.1131 0.5006 0.6972; H 0.2783 0.7022 0.0419; H 0.5134 0.7212 0.0343; H 0.6771 0.7718 0.9377; H 0.6575 0.8773 0.8642; H 0.5193 0.5040 0.8936; H 0.6502 0.6102 0.9563; H 0.2181 0.9264 0.7899; H 0.9819 0.7942 0.8112; H 0.6307 0.6376 0.7910; H 0.3797 0.5056 0.7869"}, "gas": {"Ru(C11H18)(cod)": {"search": "The learned potential OrbMol-v2 relaxed 16 shaken starts, with any groups turned, and no other isomer tried. DFT relaxed the shape that it has in the crystal's start, and the potential's lowest. They ended within 0.3 kJ/mol.", "ligand_atoms_at_bonding_distance": "Ru has 10 C", "dipole_D": 1.76, "structure_Å": "Ru -0.083 -0.253 -0.121; C -0.154 2.932 -0.999; C 0.762 1.506 -2.802; C -2.137 2.144 1.648; C -1.788 -0.397 2.907; C 1.997 -1.581 1.833; C 2.773 0.874 0.124; C 1.577 -2.665 0.828; C 2.969 -0.367 -0.766; C -2.524 1.058 -0.679; C -1.716 -1.549 0.671; C -1.210 -0.602 -2.046; C 1.131 -0.331 1.705; C 1.492 0.805 0.932; C 1.016 -2.073 -0.450; C 1.640 -1.005 -1.167; C -0.155 1.541 -1.593; C -2.036 0.915 0.764; C -1.870 -0.334 1.399; C -1.342 0.726 -1.582; H 0.877 3.244 -0.766; H -0.737 3.030 -0.081; H -0.542 3.664 -1.735; H 1.806 1.709 -2.519; H 0.461 2.310 -3.502; H 0.738 0.566 -3.363; H -1.207 2.362 2.199; H -2.930 2.011 2.406; H -2.397 3.039 1.067; H -2.820 -0.383 3.304; H -1.258 0.445 3.370; H -1.321 -1.334 3.237; H 1.910 -1.974 2.859; H 3.060 -1.318 1.705; H 3.643 1.017 0.797; H 2.735 1.776 -0.509; H 2.422 -3.347 0.598; H 0.796 -3.298 1.284; H 3.608 -1.113 -0.263; H 3.516 -0.079 -1.679; H -2.898 2.078 -0.859; H -3.357 0.367 -0.891; H -2.349 -1.759 -0.190; H -1.478 -2.439 1.262; H -0.481 -0.862 -2.813; H -2.082 -1.257 -2.019; H 0.521 -0.126 2.585; H 1.129 1.780 1.286; H 0.433 -2.785 -1.047; H 1.477 -1.019 -2.249"}}}, "run_times": ["r²SCAN single point on a molecule, to choose its spin, in VASP (50 atoms): 77 s on 16 vCPUs (AMD EPYC).", "rev-vdW-DF2 relaxation of a crystal and its cell in VASP (200 atoms): 1,549 s on 16 vCPUs (AMD EPYC).", "single points on a crystal, up to r²SCAN+rVV10, in VASP (200 atoms): 908 s on 16 vCPUs (AMD EPYC).", "single points on a crystal, up to PBE0, in VASP (200 atoms): 2,454 s on 16 vCPUs (AMD EPYC).", "rev-vdW-DF2 single point on a molecule in its crystal's shape, in VASP (50 atoms): 97 s on 16 vCPUs (AMD EPYC).", "a search of a molecule's shapes, with the learned potential OrbMol-v2 (50 atoms): 75 s on 8 vCPUs (Intel Xeon).", "rev-vdW-DF2 relaxation of a molecule in VASP, 2 runs (50 atoms): 1,007 to 1,041 s each on 16 vCPUs (Intel Xeon).", "single points on a molecule, up to r²SCAN+rVV10, in VASP (50 atoms): 521 s on 16 vCPUs (AMD EPYC).", "single points on a molecule, up to PBE0, in VASP (50 atoms): 277 s on 16 vCPUs (AMD EPYC)."]}